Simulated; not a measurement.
{"film": "amorphous In–Ga–Zn oxide (In:Ga:Zn = 1:1:2)", "defect": "one H in an oxygen vacancy", "series": "Single H atoms in oxygen vacancies in amorphous In–Ga–Zn oxide (In:Ga:Zn = 1:1:2), from site to site", "method": "Plane-wave PAW DFT in our DFT code, at the one k-point (¼, ¼, ¼) and at the film's own fixed lattice. r²SCAN found the structures, with the middle of a smooth cutoff at 330 eV in the searches and then at 540 eV. HSE06, DD-PBE0 and HISS are single points at those structures, at 510 eV. DD-PBE0 has 1/ε∞ = 0.28 of exact exchange, by the film's calculated ε∞, and HISS is a double range-separated hybrid. An even number of electrons was relaxed without spin, and then tested for a lower magnetic state in r²SCAN, but in the hybrids only at saddles with a narrow gap. \"HSE06, relaxed\" is no single point, but has each structure converged again in HSE06. At each charge DFT relaxed starting structures about the site, and for a full shell that stayed there a learned potential proposed more. The lowest form at the site was taken, which needn't be the lowest in the cell. Where hops were searched, it then settled, step by step, into any lower minimum that it reaches with its electrons kept, either over less than 0.2 eV or, if that minimum is no hop away, by a way no higher than its lowest hop. Values are for the settled form unless they say otherwise. Only forms with the H on metal were searched, and a hydroxyl beside trapped electrons may lie lower. Further electrons count as the defect's if a metal within 4.2 Å of the H has a good share of them, so their trap may be a new bond beside it. Some starts at −1 moved metals or an O by 1 to 3 Å to make room for one, and how fast such a form arises is unknown. The learned potential followed up only the first round of those starts, and only where that gave a new or lower form. A formation energy has the Fermi level at the conduction edge, counts O from ½O₂ and H from ½H₂ at rest, and has Kumagai and Oba's correction for a charge's images. A level (q/q′) is the Fermi level at which those charges tie. Levels are counted from the same method's conduction edge in the perfect cell, with its atoms at rest, so a negative one is in the gap and a positive one in the band. That edge is at Γ, from a 2×2×2 mesh. Electrons that spread over more than a quarter of the atoms are the band's, and give no value. Atoms' shares and charges, lengths and harmonic wavenumbers are r²SCAN's. A free energy adds the ideal gas and three modes for each atom that comes or goes, and no other change in the film's vibrations or edges. To see whether the glass itself had relaxed, each full shell's form was undone, with any missing O put back in the best of up to 25 holes. A form one hop away wasn't, and may include such a gain. It's the end of one of the lowest few hops, and others may end lower. In, Ga and Zn count as bonded to O within 2.65, 2.35 and 2.5 Å, and to H within 2.45, 2.2 and 2.25. A bond to O is broken or made if it passes that by 0.15 Å on both sides. Coordinates are in Å from the O, the vacant site, the H or the middle of two H.", "film's_making": "The film is modelled by 8 cubic, periodic and stoichiometric cells of 162 atoms, with no surface and no hydrogen of their own. A learned potential cooled each from a melt, at 30 K/ps from 1,900 to 700 K, at no pressure. Most compositions were cooled more slowly, but those like this one then tend to crystallise. r²SCAN relaxed the cells to zero pressure, though a cube keeps a shear stress of about 1 GPa, and aged them: it put a vacancy (neutral, and +2) or a proton at each O, or a hydride beside each metal atom, relaxed, undid that and relaxed again, and kept any form that was over 0.04 eV lower with no O–O or metal–metal bond. A wider search can still find lower ones. A sputtered or ALD film isn't made so, and its structure may differ.", "known_errors": "At 34 sites r²SCAN's search was repeated with twice the effort and another seed. Of their 60 forms, 49 kept their energy within 0.05 eV. Seven came out lower, by up to 0.4 eV (about 30% of r²SCAN's gap), and four higher, by up to 0.75. Forms in five compositions were relaxed again in cells eight times as large, in r²SCAN at the lower cutoff and with no new search. Some bare vacancies then gave their electrons to the band, and fell by 0.4 to 1.5 eV (30% of r²SCAN's gap or more), so the small cell can hold forms that a film wouldn't. They were all three neutral ones whose filled level lay within 0.3 eV of the conduction edge, three of 13 from there to 0.7, and seven of nine at +1 within 0.6, but none of 13 deeper forms. With electrons kept at the defect, 39 levels moved by 0.05 eV (root mean square; 4% of that gap), and 81 formation energies by 0.06, but 20 others, in which more than five atoms move over 0.5 Å, by 0.18 (15%). At the same structures, 16 r²SCAN levels differed in VASP by 0.04 eV, and 40 formation energies by 0.07 (root mean squares; 3 and 5% of the gap). From each method's conduction edge, 29 levels lay on average 0.57 eV higher in r²SCAN than in the RPA with G₀W₀'s edge, and 0.40 higher in HSE06 (19 and 14% of G₀W₀'s gap). DD-PBE0's and HISS's differed from the RPA's by 2 and 5% of it (root mean squares), though their gaps are 17% wider. Those tests were made before starts that rearrange the film were added at −1. With about twice the starts, that form's energy then stayed within 0.05 eV at 11 of 16 sites, fell at two, by up to 0.7 eV (about half of r²SCAN's gap), and rose at three, by up to 0.5. In cells eight times as large, 20 forms with two electrons trapped beside one H were relaxed again too. Five of the nine whose filled level lay over r²SCAN's conduction edge or within 0.3 eV of it gave them to the band, but none of 11 deeper ones. With their electrons kept, their levels moved by 0.05 eV (root mean square; 3% of r²SCAN's gap). ", "lab_check": "We found no measured thermodynamic level or formation energy of this defect in an amorphous film, so those and their trends with composition are unchecked. In crystalline ZnO, r²SCAN makes H on an O site a shallow donor, as is observed. Five of hydrogen's harmonic wavenumbers in crystalline ZnO and In₂O₃ were 5.3% from measured ones in r²SCAN (root mean square, with the stretches' anharmonicity taken out), which just misses our bar of 5%. This defect's two were 8% low and 5% high. HSE06's gap of amorphous InGaZnO₄ is 21% under measured ones, and DD-PBE0's and HISS's are 8 to 9% over.", "cell": {"atoms": "In18 Ga18 Zn36 O90", "side_Å": 12.91, "film's_density_g/cm³": 5.67}, "site": "cell 7, site 139 (GaZn3), an O that was chosen at random, apart from its cell's others", "that_O_in_the_perfect_film": {"its_metals_(and_how_many_O_each_has)": "Ga at 1.83 Å (4 O), Zn at 1.95 Å (4 O), Zn at 1.97 Å (4 O), Zn at 2.05 Å (4 O)", "Bader_charge_e": -1.31, "electron's_potential_energy_over_the_mean_at_O_eV": -0.23, "atoms_within_3.5_Å_xyz": "O 0.00 0.00 0.00; Ga -0.45 -1.42 1.06; Zn 1.76 0.02 -0.85; Zn -1.51 0.51 -1.16; Zn -0.16 1.52 1.36; O -1.25 2.33 -0.20; O 0.94 -1.64 2.21; O -2.19 -1.14 1.63; O -0.33 -2.96 0.03; O 1.60 1.76 -1.90; O -2.71 -1.05 -1.19; O 1.21 2.75 0.89; O 1.84 -1.66 -1.93; O 3.19 0.07 0.43; O -0.63 0.71 3.09; Zn 0.49 3.24 -0.83; Zn 0.34 -2.96 -1.80"}, "cell's_gap_eV": {"r²SCAN": 1.4, "HSE06": 2.58, "DD-PBE0": 3.57, "HISS": 3.47, "HSE06, relaxed": 2.64}, "calculated_static_permittivity_in_the_correction": 11.5, "charges": [{"charge": "+1", "starting_structures": "28", "hydrogen_is": "H on metal", "hydrogen": [{"nearest_O_Å": 2.599, "its_metals": "Zn at 1.69 Å (3 O), Zn at 1.72 Å (3 O)", "Bader_charge_e": -0.46}], "from_the_chosen_site_Å": 0.3, "film's_change": {"furthest_move": "Ga by 0.84 Å", "move_over_0.5_Å": "1 Ga", "bonds_broken": "1 In–O", "bonds_made": "1 Ga–O"}, "atoms_within_3.5_Å_xyz": "H 0.00 0.00 0.00; Zn 1.59 0.12 -0.55; Zn -1.40 0.48 -0.87; Zn -0.28 1.70 1.76; O -1.27 2.26 0.15; Ga -0.80 -1.82 1.90; O -0.43 -2.79 0.32; O 1.80 -1.52 -1.66; O 1.56 1.88 -1.61; O 0.90 -1.41 2.41; O -2.75 -0.91 -0.95; O -2.32 -0.87 1.86; Zn 0.28 -2.77 -1.49; O 3.09 0.21 0.66; O -1.48 1.30 -2.59; O 1.14 2.81 1.20; Zn 0.43 3.30 -0.55", "H's_wavenumbers_cm⁻¹": [1484, 942, 618], "formation_energy_eV": {"r²SCAN": 3.55, "HSE06": 3.67, "DD-PBE0": 4.14, "HISS": 4.36, "HSE06, relaxed": 3.68}, "of_which_the_images'_correction_in_r²SCAN_eV": 0.13, "to_add_for_a_free_energy_eV": {"for its O, against 0.2 bar of O₂": {"100 °C": -0.41}, "for its H, against 0.05 bar of H₂": {"100 °C": 0.3, "250 °C": 0.42}, "note": "Those two gases can't be in equilibrium together. In H₂, water sets a far lower potential for O, which wasn't calculated."}}, {"charge": "0", "starting_structures": "6, of which 3 gave electrons to the conduction band", "hydrogen_is": "H on metal", "hydrogen": [{"nearest_O_Å": 2.552, "its_metals": "Ga at 1.69 Å (3 O), Zn at 1.85 Å (3 O), Zn at 1.92 Å (3 O)", "Bader_charge_e": -0.48}], "trapped_electrons": {"of_the_highest_filled_level": "Zn with 2 O has 22% (and gains 0.32 e), Ga with 3 O has 21% (and gains 0.44 e)", "closest_of_those_metals": "Zn–Ga at 2.82 Å, against 3.24 in the perfect film"}, "from_the_chosen_site_Å": 0.32, "film's_change": {"furthest_move": "O by 2.46 Å", "move_over_0.5_Å": "3 O and 2 Zn", "bonds_broken": "1 Ga–O and 2 Zn–O", "bonds_made": "2 In–O, 1 Ga–O and 1 Zn–O"}, "trapped_electrons'_Kohn–Sham_level_eV": {"r²SCAN": -1.03, "HSE06": -1.78, "DD-PBE0": -2.72, "HISS": -2.47, "HSE06, relaxed": -1.66}, "formation_energy_eV": {"r²SCAN": 6.01, "HSE06": 6.07, "DD-PBE0": 6.14, "HISS": 6.56, "HSE06, relaxed": 6.06}}, {"charge": "−1", "starting_structures": "65, of which 33 gave electrons to the conduction band, 6 trapped their charge elsewhere in the film and 2 went to another place or bonding", "hydrogen_is": "H on metal", "hydrogen": [{"nearest_O_Å": 2.461, "its_metals": "Zn at 1.67 Å (3 O), Zn at 1.87 Å (4 O), Zn at 2.01 Å (3 O)", "Bader_charge_e": -0.46}], "trapped_electrons": {"of_the_highest_filled_level": "Ga with 3 O has 15% (and gains 0.77 e), Zn with 3 O has 10% (and gains 0.27 e), Zn with 3 O has 8% (and gains 0.23 e)", "closest_of_those_metals": "Ga–Zn at 2.46 Å, against 2.97 in the perfect film"}, "from_the_chosen_site_Å": 2.11, "film's_change": {"furthest_move": "Ga by 0.36 Å"}, "atoms_within_3.5_Å_xyz": "H 0.00 0.00 0.00; Zn -1.40 0.55 0.72; Zn 0.27 1.40 -1.20; Zn 1.49 0.14 1.34; O 1.90 -1.55 0.24; O 1.60 1.96 0.31; O -1.73 1.65 -0.90; O 0.66 -0.13 -2.57; Zn 0.34 -2.79 0.34; O -2.70 -0.88 0.88; O -1.21 2.23 1.86; Ga -0.27 -0.98 3.04; In 2.30 -1.31 -1.84; O -0.82 -3.03 -1.17; Zn -2.35 0.57 -2.39; O -0.30 -2.68 2.17", "H's_wavenumbers_cm⁻¹": [1426, 943, 742], "trapped_electrons'_Kohn–Sham_level_eV": {"r²SCAN": -0.22, "HSE06": -0.92, "DD-PBE0": -1.82, "HISS": -1.48, "HSE06, relaxed": -0.92}, "formation_energy_eV": {"r²SCAN": 5.17, "HSE06": 4.9, "DD-PBE0": 4.56, "HISS": 5.07, "HSE06, relaxed": 4.86}, "of_which_the_images'_correction_in_r²SCAN_eV": 0.1, "to_add_for_a_free_energy_eV": {"for its O, against 0.2 bar of O₂": {"100 °C": -0.41}, "for its H, against 0.05 bar of H₂": {"100 °C": 0.31}, "note": "Those two gases can't be in equilibrium together. In H₂, water sets a far lower potential for O, which wasn't calculated."}}], "level_(+1/−1)_from_the_conduction_edge_eV": {"r²SCAN": 0.81, "HSE06": 0.61, "DD-PBE0": 0.21, "HISS": 0.35, "HSE06, relaxed": 0.59}, "stable_charge_at_the_conduction_edge,_before_any_hop": {"r²SCAN": "+1", "HSE06": "+1", "DD-PBE0": "+1", "HISS": "+1", "HSE06, relaxed": "+1"}, "those_methods_agree_on_it": true, "formation_energy_of_this_site's_vacancy_with_no_H,_before_any_settling_elsewhere,_by_charge_eV": {"+2": {"r²SCAN": 4.28, "HSE06": 4.55, "DD-PBE0": 5.45, "HISS": 5.63, "HSE06, relaxed": 4.59}, "0": {"r²SCAN": 3.86, "HSE06": 3.74, "DD-PBE0": 3.83, "HISS": 4.24, "HSE06, relaxed": 3.73}}, "energy_of_filling_it_from_H₂,_for_each_H,_with_electrons_at_the_conduction_edge_eV": {"from charge 0 to +1": {"r²SCAN": -0.31, "HSE06": -0.08, "DD-PBE0": 0.31, "HISS": 0.13, "HSE06, relaxed": -0.05}, "from charge +2 to +1": {"r²SCAN": -0.73, "HSE06": -0.89, "DD-PBE0": -1.32, "HISS": -1.27, "HSE06, relaxed": -0.91}}, "notes": ["At charge 0, the form given is a separate and much higher structure, and not the lowest charge's form with one electron fewer, so no level is taken from it.", "At charge −1, in r²SCAN, the highest filled level lies over the conduction edge or within 0.3 eV of it, so in a larger cell the band may take its electrons.", "At charge −1, a start in which the vacancy or its H went to another place or bonding lay 0.1 eV lower in the search."], "note_on_the_runs": "A run of rough relaxations has up to four, with the time of all and the steps of the longest.", "run_times": ["rough r²SCAN relaxations of a search, in our DFT code, 14 runs (162 atoms): 50 to 327 s each on 8 vCPUs (AMD EPYC).", "relaxations with a learned potential, and not DFT, 2 runs (162 atoms): 5 to 6 s each on one shared H100.", "rough r²SCAN relaxations of a search, in our DFT code, 28 runs (162 atoms): 108 to 2,375 s each on 4 vCPUs (AMD EPYC, Intel Xeon).", "r²SCAN relaxation and single point, in our DFT code, 3 runs (162 atoms): 177 to 914 s each on 8 vCPUs (AMD EPYC, Intel Xeon).", "single points in HSE06, DD-PBE0, HISS, with the search for lower states, in our DFT code, 2 runs (162 atoms): 43 to 58 s each on one H200.", "HSE06 relaxation and single point, in our DFT code, 2 runs (162 atoms): 20 to 27 s each on one H200.", "r²SCAN force constants by finite differences, in our DFT code, 3 runs (162 atoms): 179 to 238 s each on 8 vCPUs (AMD EPYC).", "single points in HSE06, DD-PBE0, HISS, with the search for lower states, in our DFT code, 2 runs (162 atoms): 42 to 132 s each on one H100.", "HSE06 relaxation and single point, in our DFT code, 2 runs (162 atoms): 24 to 65 s each on one H100.", "the molecule O₂ in each method, in our DFT code (2 atoms): 54 s on one H200.", "the molecule H₂ in each method, in our DFT code (2 atoms): 43 s on one H200.", "r²SCAN relaxation and single point, in our DFT code (162 atoms): 19 s on one H200.", "single points in r²SCAN, HSE06, DD-PBE0, HISS, with the search for lower states, in our DFT code (162 atoms): 115 s on one H200.", "single points in HSE06, with the search for lower states, in our DFT code (162 atoms): 37 s on one H200."]}